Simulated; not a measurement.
{"formula": "Ti3Ni4Sb4", "space_group": "I-42m", "property": "surface energy and band edges", "of": {"face": "(1 0 1)", "terminations": ["Sb, with Ni at 0.71 Å beneath it as cut", "Ni, with TiSb at 0.57 Å and Ni at 1.36 Å beneath it as cut"]}, "method": {"name": "r²SCAN on a slab, with HSE06 for the band edges that are marked so", "program": "dft", "known_error": "In our tests on ten faces, ionisation energies were on average 0.4 eV off in HSE06 and 0.8 in r²SCAN, and up to 1.1 and 1.7 too low (MgO), and seven faces' affinities 0.3 and 0.4 eV off on average, and up to 0.9 and 1.2; the surface energy is untested."}, "notes": ["The slab has no spin, so any moment that Ni would take up at the face is left out.", "The band edges given are the crystal's own.", "The surface stress is rough: in our test on one face of a metal, it went from 0.8 to 1.9 N/m with the mesh and the thickness.", "The cut breaks 10.5 Ni–Sb (2.52 to 2.57 Å), 10.5 Ti–Sb (2.91 to 2.94 Å) and 5.2 Ti–Ni (2.51 Å) bonds per nm², for the two new faces together.", "The slab's two sides differ, so its energy and stress are their means, and any pair of numbers is in the order of the terminations.", "The slab is bare and stoichiometric. A learned potential (PET-OMat) chose its cut and starting positions, from which r²SCAN relaxed it, with its middle held. A reconstruction may have been missed.", "The values leave out spin–orbit coupling."], "caution": "Some of these results are doubtful; see the notes after them.", "structure": {"cell": {"a": 5.878, "c": 11.621}, "sites": [["Ti", "2a", 0, 0, 0], ["Ti", "4d", 0, 0.5, 0.25], ["Ni", "8i", 0.236, 0.236, 0.1295], ["Sb", "4c", 0, 0.5, 0], ["Sb", "4e", 0, 0, 0.2641]], "relaxed_in": "r²SCAN", "starting_structure": "a calculated one from the Open Quantum Materials Database", "slab": {"atoms": 33, "thickness_A": 15.7, "surface_cell": {"a": 5.88, "b": 7.14, "gamma": 114.3}}}, "values": {"mean_surface_energy_J_per_m2": 1.64, "ionisation_energy_eV": [4.88, 4.54], "electron_affinity_eV": [4.16, 3.82], "ionisation_energy_hse06_eV": [4.91, 4.64], "electron_affinity_hse06_eV": [4.09, 3.82], "work_function_eV": [4.51, 4.17], "mean_tensile_surface_stress_averaged_over_directions_N_per_m": 1.2, "outer_atoms_move_out_from_slab_middle_A": [{"Sb": -0.09}, {"Ni": -0.16}]}, "ground_state": {"method": "r²SCAN", "program": "dft", "energy_above_hull_meV_per_atom": 0, "magnetic_order": "none"}, "notes_on_the_results": {"notes": ["The slab has no gap, because its faces have states of their own or charge passes between them. Moments or a larger reconstruction could open a gap and lower the energy.", "HSE06 was run on a mesh that is coarse for a slab with no gap, so its band edges are less sure.", "Another cut of this face gives 1.62 J/m², as the mean of its two sides.", "Another cut of this face gives 1.63 J/m².", "The remaining notes are on the crystal's structure and ground state.", "Without spin–orbit coupling, a narrow gap in r²SCAN of a compound of Sb, Te, Hg or Tl can be too wide as well as too narrow."]}, "run_times": {"this_property": ["The learned potential PET-OMat, first guess at the structure, which DFT may not use (11 atoms): 9 s on 4 vCPUs (AMD EPYC).", "The learned potential PET-OMat, screening and relaxations of candidate slabs, 4 runs (at most 128 atoms): from 56 s (1 face) to 4.4 min (12 faces) on 16 vCPUs (AMD EPYC), summing to 8.0 min.", "r²SCAN single point, 27 runs: from 17 s (44 atoms, 6 k-points, cell with vacuum) to 1.8 min (55 atoms, 64 k-points, cell with vacuum) on 16 vCPUs (AMD EPYC), summing to 24 min.", "r²SCAN single point, 8 runs: from 23 s (11 atoms, 144 k-points) to 70 s (22 atoms, 105 k-points) on 4 vCPUs (AMD EPYC), summing to 4.9 min.", "r²SCAN relaxation in a fixed cell, 16 runs (cell with vacuum): from 18 s (22 atoms, 16 k-points, 4 steps) to 2.5 min (66 atoms, 12 k-points, 6 steps) on 16 vCPUs (AMD EPYC), summing to 17 min.", "HSE06 single point with band energies (11 atoms, 75 k-points, bands at 3 k-points): 34 s on 16 vCPUs (AMD EPYC).", "r²SCAN single point with band energies, 2 runs (11 atoms, bands at 1 k-point): 11 s (75 k-points) and 13 s (5×5×5 k-mesh) on 4 vCPUs (AMD EPYC).", "r²SCAN single point with band energies, 2 runs (66 atoms, cell with vacuum): 2.8 min (12 k-points, bands at 17 k-points) and 3.1 min (15 k-points, bands at 18 k-points) on 16 vCPUs (AMD EPYC).", "HSE06 single point, 6 runs (cell with vacuum): from 76 s (22 atoms, 16 k-points) to 3.5 min (44 atoms, 6 k-points) on 16 vCPUs (AMD EPYC), summing to 13 min.", "Together these used 19 vCPU-hours.", "These runs were for 6 cuts of its faces together."]}}